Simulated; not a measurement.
{"formula": "Ca6ThTe8", "space_group": "Fm-3m", "property": "orbital make-up of the electronic states", "method": {"name": "r²SCAN+rVV10, with Löwdin's projections of the states", "program": "our DFT code", "known_error": "In our tests on 61 crystals, our DFT code and VASP agreed within 0.05 eV on a centre and 1 point on a share nine times in ten, but another choice of orbitals often changes a share by 10 to 60% of itself, and typically moves a centre by 0.1 eV, or by 0.3 for an early metal's d and 0.7 for a metal's p."}, "notes": ["Our DFT code projects the states on free atoms' orbitals, made orthogonal by Löwdin's method, and our own script averages over energy, so counts and shares are approximate.", "A shell's centre is the mean energy of the middle 80% of its filled states, over all its element's atoms, and its marks are the means around their 10% and 90% points. Its count includes its share of the bonds, so a formally empty shell has one too.", "Energies are from the valence-band top, and states are counted down to −12 eV, or −17 for Th 6d, Te 5s and Te 5p. A shell may have gaps between its marks, so its centre is a mean and needn't be a level. Weight in a distant band can pull a mark far out, and the centre too.", "The shares of the highest filled and the lowest empty state are means over any states that are degenerate with them. Those within 0.3 eV can differ, since a flatter band nearby can outweigh that state.", "In reality the 5f states of Th are much changed by spin–orbit coupling and by correlation, which are left out, so their figures are only a rough guide.", "The rest of the states lies in shells that aren't named, such as most elements' outer s, or in no orbital, as between the atoms. Most metals' empty p shells aren't projected on, so their neighbours' counts and shares take in part of that weight.", "The empty d shell of Ca is projected on for the shares, and not for the counts.", "The d shells of Ca and Th are wide enough to take in part of the neighbours' states, so their weight in the filled states can be too high.", "The f shell of Th is empty in the free atom, so its count is mixed in from other states, and its weight in the filled states depends much on the projection.", "These states are calculated without spin–orbit coupling, which would split Te 5p, Th 5f and Th 6d.", "The remaining notes are on the crystal's structure and ground state.", "The gap in r²SCAN+rVV10 is typically 20 to 30% too narrow, by our tests.", "With spin–orbit coupling a gap in r²SCAN+rVV10 is usually too narrow, so it needn't be nearer the real one than the gap without."], "structure": {"cell": {"a": 12.689}, "sites": [["Ca", "24d", 0, 0.25, 0.25], ["Th", "4a", 0, 0, 0], ["Te", "8c", 0.25, 0.25, 0.25], ["Te", "24e", 0.2481, 0, 0]], "relaxed_in": "r²SCAN+rVV10", "starting_structure": "a calculated one from the Alexandria database"}, "values": {"filled_shells": {"Th 6d": {"electrons_per_atom": 2.4, "centre_eV": null, "lower_mark_eV": null, "upper_mark_eV": -1.2}, "Th 5f": {"electrons_per_atom": 0.6, "centre_eV": -0.82, "lower_mark_eV": -3.2, "upper_mark_eV": -0.2}, "Te 5s": {"electrons_per_atom": 1.8, "centre_eV": -9.96, "lower_mark_eV": -10.3, "upper_mark_eV": -9.5}, "Te 5p": {"electrons_per_atom": 5.1, "centre_eV": -1.54, "lower_mark_eV": -2.7, "upper_mark_eV": -0.6}}, "shares_within_0.3_eV_of_the_valence_band_top_percent": {"Te 5p": 86, "Th 5f": 7, "Ca 3d": 4, "Th 6d": 1, "the rest": 2}, "shares_within_0.3_eV_of_the_conduction_band_bottom_percent": {"Ca 3d": 51, "Th 6d": 33, "Te 5p": 6, "Th 5f": 2, "the rest": 8}, "shares_of_the_highest_filled_state_percent": {"Te 5p": 90, "Th 5f": 9, "the rest": 1}, "shares_of_the_lowest_empty_state_percent": {"Ca 3d": 57, "Th 6d": 32, "Te 5p": 4, "the rest": 7}}, "ground_state": {"method": "r²SCAN+rVV10", "program": "our DFT code", "energy_above_hull_meV_per_atom": 21, "magnetic_order": "none"}, "notes_on_the_results": {"notes": ["Part of Th 6d lies far down, among the s bands, which pull its lower mark down to −9.1 eV, and can pull its centre too, which comes out at −2.56 eV, so neither is given as a value."]}, "run_times": {"this_property": ["Our DFT code, r²SCAN+rVV10 single point with density of states, 2 runs (15 atoms, 4×4×4 k-mesh, 8×8×8 k-mesh for the density of states): 24 s each on 16 vCPUs (Intel Xeon).", "Of these, the runs added for the analysis of the shells (methods run: r²SCAN+rVV10) used 6.4 vCPU-minutes.", "Of these, the runs added for the analysis of the band edges (methods run: r²SCAN+rVV10) used 6.4 vCPU-minutes.", "A calculation may also rest on runs that weren't added for it."]}}